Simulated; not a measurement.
{"formula": "BiOCl", "space_group": "P4/nmm", "property": "the electronic and static permittivities, Born charges and optical vibrations at Γ", "method": {"name": "the dielectric response, starting from the crystal as relaxed in r²SCAN+D4", "program": "our DFT code", "run_in": "r²SCAN+D4", "as_run": ["Our DFT code calculated the response to a field by perturbation theory in r²SCAN, and the vibrations at Γ from displacements in r²SCAN+D4, for the relaxed crystal."], "by_quantity": ["birefringence: r²SCAN, of the electrons alone, at long wavelengths; in size", "electronic permittivity: r²SCAN", "refractive index: r²SCAN, of the electrons alone, at long wavelengths"], "in_general": "Perturbation theory gives the electronic permittivity and, except in most magnets, the Born charges. Where it can't take the ground state's functional, another stands in. Harmonic vibrations give the ions' part. Against measurements, r²SCAN's electronic permittivity was typically 5% off (HSE06's 2%), at worst 31% high or 66% low, and the top frequency 3%. Across 120 crystals, r²SCAN's static permittivity was typically 4% off below 20, and 21% above. Our DFT code gives the electrons' response and force constants. A repeat uses VASP. Our own scripts take slopes where runs give only forces or Berry phases, impose symmetry and sum rules, find the modes, and apply Gonze and Lee's formulas."}, "notes": ["Our DFT code calculated the response to a field by perturbation theory in r²SCAN, and the vibrations at Γ from displacements in r²SCAN+D4, for the relaxed crystal."], "structure": {"origin_choice": 2, "cell": {"a": 3.888, "c": 7.43}, "sites": [["Bi", "2c", 0.25, 0.25, 0.1688], ["O", "2a", 0.75, 0.25, 0], ["Cl", "2c", 0.25, 0.25, 0.6507]], "relaxed_in": "r²SCAN+D4", "starting_structure": "a measured one from the Crystallography Open Database"}, "values": {"electronic_permittivity": "5.54 (in r²SCAN)", "static_permittivity": 45.1, "refractive_index": "2.354 (in r²SCAN)", "birefringence": "0.295 (in r²SCAN)", "lowest_optical_vibration_at_Γ_in_cm⁻¹": 68, "highest_vibration_at_Γ_without_the_longitudinal_shift_in_cm⁻¹": 487, "highest_vibration_at_Γ_with_the_longitudinal_shift_in_cm⁻¹": 541}, "notes_on_the_results": {"notes": ["Electronic permittivity ε∞, with the ions held: 5.99 in the plane of a and b and 4.64 along c, with a mean of 5.54. Well below the gap and above the vibrations, the mean gives a refractive index of 2.354, and the birefringence is 0.295, with the lower index for a field along c.", "Born charges in e, as means over directions: Bi +4.77 (principal values +3.47, +5.41 and +5.41), O −2.92 (principal values −3.33, −3.33 and −2.08), Cl −1.85 (principal values −2.08, −2.08 and −1.39).", "Static permittivity, with the ions free and the cell held: 62.0 in the plane of a and b and 11.2 along c, with a mean of 45.1. Of the 39.5 that the ions add to the mean, 33.4 comes from the vibration at 83 cm⁻¹ (kinetic energy 79% Cl and 18% Bi) and 3.96 from that at 288 cm⁻¹ (90% O). The polar vibrations' mean frequency, weighted by what each adds and taken over inverse squares, is 89 cm⁻¹.", "Optical vibrations at Γ, without the longitudinal shift, in cm⁻¹: 68 (×2), 83* (×2), 134*, 146 (×2), 148, 201, 288* (×2), 402, 451 (×2), 487*. Those marked * are infrared-active. The lowest one's kinetic energy is 100% Bi, and the highest one's 94% O. With the field that a long polar wave brings, the highest frequency in any direction is 541 cm⁻¹."]}, "run_times": {"this_calculation": ["Our DFT code, r²SCAN+D4 finite-difference Γ-point phonons with their ground state (6 atoms, 72 k-points): 37 s on 4 vCPUs (Intel Xeon).", "Our DFT code, r²SCAN DFPT permittivity and Born charges with their ground state (6 atoms, 72 k-points, 144-point k-mesh for the field's response in a reduced basis): 2.5 min on 4 vCPUs (Intel Xeon).", "Together these used 12 vCPU-minutes."]}}